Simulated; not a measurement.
{"formula": "Hf3ZrC4", "space_group": "Pm-3m", "property": "relaxed structure and formation energy", "method": {"name": "r²SCAN", "program": "dft", "known_error": "On alloys and other crystals with few anions or none in our tests, it missed measured formation enthalpies by 0.05 eV per atom and volumes by 1.5% on average. Its competing phases and elements may have used one too. Put on one zero, their energies agreed within 0.13 meV per atom in nine of ten, but about one magnetic run in fifty ended in another state."}, "notes": ["A learned potential took the relaxation's first steps, and DFT finished it. No distortion of lower symmetry was looked for, except any that an order of spins or orbitals brings, so the crystal may be unstable against one.", "The values with spin–orbit coupling rest on a further run, with no atom moved. All the others leave it out.", "The hull is built from a list of measured and predicted phases of these elements, in the same method. Most of those were relaxed by a learned potential and then loosely by DFT, which in a few left the potential's cell as it was.", "In our tests the cohesive energies of 22 transition metals missed by 0.4 eV per atom on average, and a compound carries its elements' errors in proportion.", "The states at the Fermi level are averaged over about 0.1 eV.", "A label such as C1 counts that element's sites, in the structure's order.", "The formation energy is relative to hcp Hf, ω-Zr (lower in r²SCAN than its usual form) and graphite.", "Our list of phases has no other structure of this formula, so none was compared."], "structure": {"cell": {"a": 4.658}, "sites": [["Hf", "3c", 0, 0.5, 0.5], ["Zr", "1a", 0, 0, 0], ["C", "1b", 0.5, 0.5, 0.5], ["C", "3d", 0.5, 0, 0]], "relaxed_in": "r²SCAN", "before_relaxation": {"source": "a calculated one from the Alexandria database", "space_group": "Pm-3m", "cell": {"a": 4.668}, "sites": [["Hf", "3c", 0, 0.5, 0.5], ["Zr", "1a", 0, 0, 0], ["C", "1b", 0.5, 0.5, 0.5], ["C", "3d", 0.5, 0, 0]]}}, "values": {"formation_energy_eV_per_atom": -1.061, "energy_above_hull_meV_per_atom": 4, "cohesive_energy_eV_per_atom": 7.97, "band_gap_eV": 0.0, "states_at_fermi_level_per_eV_per_atom": 0.12, "unenhanced_sommerfeld_coefficient_mJ_per_K2_per_mol_of_atoms": 0.28, "density_g_per_cm3": 11.08, "volume_Å3_per_atom": 12.64, "magnetic_order": "none", "formation_energy_with_spin_orbit_eV_per_atom": -1.062, "band_gap_with_spin_orbit_eV": 0.0, "states_at_fermi_level_with_spin_orbit_per_eV_per_atom": 0.12, "dimensions_of_bonding": 3, "is_polar": false, "nearest_neighbours_Å": {"Hf–C": 2.33, "Zr–C": 2.33}, "neighbours": {"Hf": "6 C at 2.33 Å, 8 Hf at 3.29 Å and 4 Zr at 3.29 Å [HfC₆ octahedron]", "Zr": "6 C at 2.33 Å and 12 Hf at 3.29 Å [ZrC₆ octahedron]", "C1": "6 Hf at 2.33 Å", "C2": "4 Hf at 2.33 Å and 2 Zr at 2.33 Å"}, "lowest_mixture_of_other_formulas": [{"formula": "HfC", "space_group": "Fm-3m", "share_of_atoms": 0.75, "formation_energy_eV_per_atom": -1.086, "structure_is_from": "the Materials Project"}, {"formula": "ZrC", "space_group": "Fm-3m", "share_of_atoms": 0.25, "formation_energy_eV_per_atom": -1.003, "structure_is_from": "the Materials Project"}], "energy_above_that_mixture_meV_per_atom": 4}, "notes_on_the_results": {"notes": ["The relaxed crystal is itself among the listed phases, one from Alexandria.", "No lower state came from starting with parallel spins.", "Its electrons could fill whole bands, but these overlap the next by at least 0.76 eV."]}, "run_times": {"relaxation_and_ground_state": ["The learned potential PET-MAD, first guess at the structure, which DFT may not use (8 atoms): 12 s on 4 vCPUs (AMD EPYC).", "r²SCAN single point, 5 runs (8 atoms): from 6 s (500 k-points, light settings) to 10 s (500 k-points, spin-polarised, light settings) on 4 vCPUs (AMD EPYC), summing to 40 s.", "r²SCAN relaxation (8 atoms, 500 k-points, 4 steps): 10 s on 4 vCPUs (AMD EPYC).", "r²SCAN single point with band energies (8 atoms, 500 k-points, bands at 85 k-points): 10 s on 4 vCPUs (AMD EPYC).", "r²SCAN single point with density of states (8 atoms, 256 k-points, 2,048-point k-mesh for the density of states): 9 s on 4 vCPUs (AMD EPYC).", "r²SCAN+SOC single point with density of states (8 atoms, 256 k-points, 2,048-point k-mesh for the density of states): 11 s on 16 vCPUs (AMD EPYC).", "Together these used 8.3 vCPU-minutes."]}}